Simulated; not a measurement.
{"formula": "AlH2P3O10·2H2O", "space_group": "P2/c", "property": "phonon spectrum", "method": {"name": "harmonic phonons by finite displacements in r²SCAN+rVV10", "program": "Our DFT code for the forces and phonopy 4.13 for the interpolation, with our own scripts for the force constants and sums", "known_error": "In our tests of r²SCAN, 11 of 136 crystals with a measured structure had an imaginary mode, and in 7 crystals whose lowest mode was at 20i to 73i cm⁻¹, VASP's lay within 9 cm⁻¹ of it."}, "notes": ["The LO–TO splitting is from Born charges and ε∞ found by perturbation theory in our DFT code with r²SCAN.", "The optical frequencies at Γ are without the shift of the longitudinal modes.", "The zone's boundary is listed only where a wave doubles the cell.", "A negative frequency is an imaginary one.", "Wavevectors q are in the reciprocal axes of the conventional cell.", "The remaining notes are on the crystal's structure and ground state.", "A real form can lie above another if it is made at high pressure or temperature. DFT can also misrank two forms, as r²SCAN puts rutile above anatase, and hcp Co above bcc.", "The gap in r²SCAN+rVV10 is typically 20 to 30% too narrow, by our tests."], "caution": "Some of these results are doubtful; see the notes after them.", "values": {"has_imaginary_modes": null, "highest_frequency_cm-1": 3741, "optical_frequencies_at_gamma_cm-1": [55, 66, 66, 79, 83, 92, 94, 95, 112, 115, 132, 134, 151, 156, 157, 181, 190, 195, 198, 212, 212, 220, 223, 236, 238, 249, 253, 258, 259, 286, 292, 298, 306, 310, 311, 314, 316, 334, 339, 341, 344, 350, 356, 360, 370, 371, 378, 380, 381, 400, 409, 412, 414, 420, 425, 427, 470, 478, 479, 488, 499, 509, 524, 528, 534, 544, 545, 550, 552, 569, 574, 579, 585, 592, 593, 611, 618, 627, 632, 646, 647, 713, 733, 770, 778, 914, 918, 953, 991, 995, 1006, 1012, 1018, 1031, 1036, 1039, 1044, 1121, 1131, 1137, 1146, 1177, 1180, 1180, 1199, 1201, 1207, 1240, 1296, 1424, 1425, 1426, 1426, 1618, 1622, 1624, 1630, 2299, 2303, 2309, 2316, 3648, 3650, 3651, 3652, 3718, 3719, 3722, 3722], "highest_longitudinal_frequency_at_gamma_cm-1": 3741, "frequencies_at_zone_boundary_cm-1": {"q = (1/2, 0, 0)": [-10, 37, 53, 56, 64, 72, 82, 83, 100, 102, 103, 105, 125, 127, 136, 142, 153, 172, 187, 190, 194, 199, 208, 208, 215, 224, 231, 236, 237, 243, 246, 263, 282, 285, 298, 306, 310, 312, 318, 324, 329, 335, 336, 341, 351, 365, 366, 374, 385, 386, 390, 401, 405, 411, 412, 412, 418, 425, 433, 468, 473, 490, 496, 508, 512, 519, 528, 536, 538, 544, 554, 562, 568, 571, 578, 593, 593, 600, 610, 614, 633, 638, 641, 659, 715, 742, 768, 770, 918, 942, 965, 978, 1000, 1002, 1017, 1022, 1030, 1039, 1041, 1060, 1124, 1131, 1150, 1159, 1182, 1182, 1182, 1201, 1202, 1205, 1246, 1291, 1423, 1426, 1427, 1428, 1618, 1621, 1624, 1630, 2299, 2313, 2319, 2398, 3648, 3648, 3651, 3653, 3721, 3723, 3726, 3740], "q = (0, 0, 1/2)": [37, 37, 58, 58, 62, 62, 87, 87, 89, 89, 111, 111, 126, 126, 142, 142, 145, 145, 177, 177, 188, 188, 214, 214, 221, 221, 239, 239, 258, 258, 259, 259, 291, 291, 302, 302, 308, 308, 321, 321, 339, 339, 347, 347, 355, 355, 362, 362, 382, 382, 393, 393, 395, 395, 414, 414, 420, 420, 465, 465, 479, 479, 498, 498, 518, 518, 530, 530, 547, 547, 554, 554, 580, 580, 582, 582, 592, 592, 620, 620, 640, 640, 652, 652, 724, 724, 778, 778, 917, 917, 990, 990, 1004, 1004, 1014, 1014, 1034, 1034, 1044, 1044, 1124, 1124, 1157, 1157, 1179, 1179, 1185, 1185, 1207, 1207, 1291, 1291, 1425, 1425, 1426, 1426, 1619, 1619, 1628, 1628, 2301, 2301, 2314, 2314, 3649, 3649, 3652, 3652, 3718, 3718, 3722, 3722], "q = (0, 1/2, 1/2)": [40, 40, 69, 69, 79, 79, 93, 93, 106, 106, 130, 130, 148, 148, 167, 167, 183, 183, 196, 196, 213, 213, 217, 217, 224, 224, 233, 233, 254, 254, 262, 262, 280, 280, 306, 306, 309, 309, 319, 319, 321, 321, 335, 335, 358, 358, 360, 360, 381, 381, 401, 401, 402, 402, 406, 406, 419, 419, 430, 430, 469, 469, 486, 486, 490, 490, 543, 543, 552, 552, 557, 557, 571, 571, 584, 584, 594, 594, 610, 610, 620, 620, 651, 651, 729, 729, 770, 770, 918, 918, 956, 956, 1002, 1002, 1004, 1004, 1033, 1033, 1047, 1047, 1113, 1113, 1134, 1134, 1155, 1155, 1214, 1214, 1224, 1224, 1300, 1300, 1424, 1424, 1432, 1432, 1625, 1625, 1633, 1633, 2347, 2347, 2406, 2406, 3650, 3650, 3659, 3659, 3717, 3717, 3720, 3720], "q = (1/2, 0, 1/2)": [40, 40, 61, 61, 76, 76, 87, 87, 106, 106, 110, 110, 120, 120, 136, 136, 156, 156, 170, 170, 198, 198, 211, 211, 212, 212, 234, 234, 249, 249, 258, 258, 284, 284, 296, 296, 316, 316, 319, 319, 334, 334, 348, 348, 354, 354, 374, 374, 382, 382, 391, 391, 408, 408, 416, 416, 421, 421, 449, 449, 481, 481, 499, 499, 524, 524, 527, 527, 538, 538, 565, 565, 570, 570, 584, 584, 598, 598, 623, 623, 633, 633, 638, 638, 732, 732, 769, 769, 928, 928, 972, 972, 1003, 1003, 1021, 1021, 1038, 1038, 1051, 1051, 1126, 1126, 1162, 1162, 1175, 1175, 1182, 1182, 1202, 1202, 1276, 1276, 1424, 1424, 1428, 1428, 1619, 1619, 1628, 1628, 2302, 2302, 2356, 2356, 3648, 3648, 3652, 3652, 3722, 3722, 3732, 3732], "q = (1/2, 1/2, 1/2)": [45, 45, 71, 71, 85, 85, 99, 99, 106, 106, 122, 122, 138, 138, 161, 161, 179, 179, 186, 186, 203, 203, 216, 216, 228, 228, 252, 252, 268, 268, 269, 269, 276, 276, 298, 298, 311, 311, 326, 326, 330, 330, 341, 341, 354, 354, 365, 365, 378, 378, 391, 391, 399, 399, 404, 404, 418, 418, 427, 427, 468, 468, 486, 486, 494, 494, 532, 532, 549, 549, 566, 566, 569, 569, 577, 577, 592, 592, 615, 615, 624, 624, 657, 657, 731, 731, 768, 768, 928, 928, 949, 949, 995, 995, 1010, 1010, 1034, 1034, 1043, 1043, 1116, 1116, 1141, 1141, 1147, 1147, 1214, 1214, 1227, 1227, 1300, 1300, 1424, 1424, 1426, 1426, 1628, 1628, 1632, 1632, 2346, 2346, 2395, 2395, 3650, 3650, 3658, 3658, 3718, 3718, 3721, 3721], "q = (0, 1/2, 0)": [48, 66, 74, 83, 87, 89, 99, 101, 108, 111, 121, 124, 132, 141, 145, 164, 181, 183, 192, 205, 207, 214, 217, 222, 223, 226, 232, 237, 247, 251, 254, 259, 289, 297, 298, 308, 308, 313, 314, 314, 324, 328, 342, 343, 347, 355, 363, 363, 371, 383, 383, 398, 406, 409, 412, 413, 418, 424, 426, 450, 450, 470, 478, 489, 492, 495, 535, 550, 551, 553, 558, 569, 572, 575, 577, 583, 583, 594, 607, 615, 619, 622, 644, 657, 729, 734, 757, 779, 917, 919, 946, 971, 991, 1001, 1002, 1016, 1025, 1037, 1043, 1050, 1111, 1118, 1134, 1134, 1156, 1156, 1197, 1222, 1224, 1238, 1288, 1306, 1423, 1426, 1430, 1434, 1624, 1625, 1630, 1635, 2340, 2357, 2390, 2418, 3650, 3650, 3658, 3660, 3717, 3718, 3720, 3720], "q = (1/2, 1/2, 0)": [59, 76, 79, 81, 82, 92, 96, 106, 108, 114, 116, 127, 131, 132, 141, 147, 167, 182, 186, 188, 200, 204, 214, 220, 224, 233, 245, 250, 258, 266, 272, 278, 279, 289, 296, 305, 313, 314, 326, 328, 329, 331, 331, 339, 347, 360, 362, 366, 368, 376, 378, 393, 397, 398, 404, 412, 416, 420, 432, 453, 464, 464, 465, 494, 496, 499, 522, 545, 547, 554, 559, 569, 569, 569, 575, 579, 585, 595, 601, 625, 627, 627, 647, 663, 730, 735, 757, 776, 926, 933, 946, 948, 998, 1002, 1003, 1009, 1031, 1039, 1040, 1045, 1109, 1128, 1138, 1144, 1145, 1147, 1195, 1225, 1228, 1238, 1285, 1308, 1424, 1425, 1426, 1426, 1626, 1628, 1630, 1633, 2338, 2362, 2376, 2407, 3650, 3651, 3658, 3658, 3717, 3718, 3720, 3721]}, "dispersion_cm-1": {"(ζ, 0, 0)": {"ζ = 0": [0, 0, 0, 55, 66, 66, 79, 83, 92, 95, 95, 112, 115, 132, 136, 151, 156, 157, "…", 3652, 3718, 3722, 3722, 3741], "ζ = 1/4*": [-10, 28, 45, 55, 63, 70, 72, 89, 94, 95, 100, 111, 120, 125, 145, "…", 3653, 3719, 3723, 3724, 3740], "ζ = 1/3": [-11, 33, 54, 56, 58, 72, 76, 87, 97, 99, 100, 109, 123, 124, 142, "…", 3653, 3720, 3723, 3725, 3740], "ζ = 1/2": [-10, 37, 53, 56, 64, 72, 82, 83, 100, 102, 103, 105, 125, 127, 136, "…", 3653, 3721, 3723, 3726, 3740]}, "(0, ζ, 0)": {"ζ = 0": [0, 0, 0, 55, 66, 66, 79, 83, 92, 94, 95, 114, 115, 132, 134, 151, 156, "…", 3658, 3718, 3719, 3722, 3724], "ζ = 1/8*": [-11, 17, 44, 53, 61, 76, 80, 86, 92, 98, 101, 116, 118, 138, 150, "…", 3658, 3718, 3719, 3722, 3723], "ζ = 1/4": [29, 48, 51, 60, 78, 81, 88, 92, 101, 104, 114, 120, 135, 136, 149, "…", 3659, 3717, 3718, 3721, 3722], "ζ = 1/2": [48, 66, 74, 83, 87, 89, 99, 101, 108, 111, 121, 124, 132, 141, 145, "…", 3660, 3717, 3718, 3719, 3720]}, "(0, 0, ζ)": {"ζ = 0": [0, 0, 0, 55, 66, 66, 79, 83, 92, 95, 95, 112, 115, 132, 137, 151, 156, "…", 3652, 3718, 3719, 3722, 3722], "ζ = 1/4*": [21, 22, 47, 59, 64, 68, 81, 85, 87, 92, 98, 112, 120, 126, 138, "…", 3652, 3718, 3719, 3722, 3722], "ζ = 1/2": [37, 37, 58, 58, 62, 62, 87, 87, 89, 89, 111, 111, 126, 126, 142, 142, 145, 145, 177, 177, 188, 188, 214, 214, 221, 221, 239, 239, 258, 258, "…", 2314, 2314, 3649, 3649, 3652, 3652, 3718, 3718, 3722, 3722]}}, "density_of_states": {"bin_width_cm-1": 200, "percent_of_modes": [16, 24, 19, 8, 4, 10, 4, 3, 3, 0, 0, 3, 0, 0, 0, 0, 0, 0, 6], "percent_imaginary": "<0.1"}, "mean_frequency_cm-1": null, "zero_point_energy_meV_per_atom": null, "vibrational_entropy_J_per_K_mol_atoms": null, "isochoric_heat_capacity_J_per_K_mol_atoms": null}, "structure": {"cell": {"a": 7.781, "b": 4.854, "c": 11.622, "beta": 96.88}, "sites": [["Al", "2a", 0, 0, 0], ["H", "4g", 0.2995, 0.0876, 0.3762], ["H", "4g", 0.4946, 0.3707, 0.1339], ["H", "4g", 0.4755, 0.0565, 0.8627], ["P", "2e", 0, 0.759, 0.25], ["P", "4g", 0.2244, 0.4949, 0.0968], ["O", "4g", 0.0711, 0.0807, 0.8548], ["O", "4g", 0.1487, 0.4381, 0.718], ["O", "4g", 0.1429, 0.3091, 0.5062], ["O", "4g", 0.1917, 0.1953, 0.0723], ["O", "4g", 0.4206, 0.4493, 0.623], ["O", "4g", 0.4107, 0.1131, 0.3481]], "relaxed_in": "r²SCAN+rVV10", "starting_structure": "a measured one from the Crystallography Open Database"}, "ground_state": {"method": "r²SCAN+rVV10", "program": "our DFT code", "energy_above_hull_meV_per_atom": 9, "magnetic_order": "none"}, "notes_on_the_results": {"notes": ["The force constants are from frozen waves at 12 distinct wavevectors, on a superlattice that is at least 15 Å across. One more wave was calculated, where the interpolation was imaginary.", "It isn't settled whether any mode is imaginary. The lowest calculated mode is 11i cm⁻¹ at q = (1/3, 0, 0). That mode's stiffness is within the calculation's noise of zero. It has 61% of its kinetic energy on O and 27% on P, and moves the atoms mostly along b. H moves furthest.", "The sums over the modes don't count as values, since they need every mode to be real, which is in doubt. With every imaginary mode taken as a real one of the same size, the sums over the zone give a mean frequency of 826 cm⁻¹, a zero-point energy of 153.6 meV per atom, and at 298 K an entropy of 13.1 and a heat capacity of 13.4 J/(K·mol of atoms). The lowest gap in the spectrum runs from 676 to 713 cm⁻¹.", "The dispersion's lines are in the reciprocal axes of the conventional cell, and run from Γ up to the wave that doubles the primitive cell. A point with * is interpolated, which is least sure for the lowest branches, and can make a real mode imaginary. At ζ = 0 the longitudinal modes have their shift for that direction. A mode with * that lies below the lowest calculated one may be the interpolation's own error. Here the interpolation may well make the lowest modes too soft. Only the lowest and the highest modes are listed, and … stands for the rest.", "The remaining notes are on the crystal's structure and ground state.", "The crystal lies 9 meV per atom above another structure of this formula, one built by analogy with a form of ScH₆P₃O₁₂, in space group R3c."]}, "run_times": {"this_property": ["Our DFT code, r²SCAN+rVV10 single point, 511 runs: from 6 s (44 atoms, 32 k-points) to 2.6 min (176 atoms, 2×2×2 k-mesh) on 16 vCPUs, summing to 5.2 h.", "Our DFT code, r²SCAN DFPT permittivity and Born charges with their ground state (44 atoms, 24 k-points, further k-points of its own for the field's response): 30 s on 16 vCPUs (Intel Xeon).", "phonopy, phonon spectrum and thermal properties from given force constants (44 atoms): 15 s on 4 vCPUs (AMD EPYC).", "phonopy, phonon density of states from given force constants (44 atoms): 5 s on 4 vCPUs (AMD EPYC).", "phonopy, phonon dispersion from given force constants (44 atoms): 2 s on 4 vCPUs (AMD EPYC).", "Together these used 83 vCPU-hours."]}}